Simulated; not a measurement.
{"formula": "Ba3MgW2O9", "space_group": "C2", "property": "effective masses", "method": {"name": "r²SCAN+U without spin–orbit coupling or phonons, as the bare bands' conductivity masses, averaged over each edge's carriers at 300 K", "program": "The DFT code and BoltzTraP2 26.3.1"}, "notes": ["A carrier's mass is the harmonic mean over directions.", "The distance to the next band is the least at one k-point, among the states within 0.1 eV of the edge.", "Spin–orbit coupling on its heavy atoms can change the masses markedly.", "The moments are held in their order, which a real crystal may have lost at 300 K. Another order, even of nearly the same energy, can halve or double a heavy mass.", "Values are capped at 50 mₑ. A heavier mass is only rough, and the interpolation's noise can make it far too light.", "These masses can depend strongly on the U, and with the same U two codes differed by a quarter in one of our tests. Real carriers in such a crystal may hop as small polarons, which are left out.", "The remaining notes are on the crystal's structure and ground state.", "The gap in r²SCAN+U may be too narrow, but a U on Mo or W can also open a gap in a crystal that is really a metal.", "The magnetic orders were compared without spin–orbit coupling, which is strong on W, and can change which is lowest.", "r²SCAN+U can choose the wrong magnetic order, or give one to a crystal that really has none.", "A U can give moments to a compound with one d electron that really has none, as it does the metal SrVO₃, and VO₂, whose ions really pair.", "With a U, an order of the d orbitals can distort a crystal far more than it really does."], "caution": "Some of these results are doubtful; see the notes after them.", "structure": {"cell": {"a": 10.052, "b": 5.722, "c": 7.056, "beta": 90.91}, "sites": [["Ba", "2a", 0, 0, 0], ["Ba", "4c", 0.1667, 0.4935, 0.3391], ["Mg", "2b", 0, 0.9993, 0.5], ["W", "4c", 0.1658, 0.4955, 0.8272], ["O", "2a", 0, 0.4971, 0], ["O", "4c", 0.0864, 0.2503, 0.6745], ["O", "4c", 0.0872, 0.7345, 0.6806], ["O", "4c", 0.1725, 0.9902, 0.3271], ["O", "4c", 0.2472, 0.2667, 0.0014]], "relaxed_in": "r²SCAN+U (U = 3 eV on W)", "starting_structure": "a calculated one from the Alexandria database"}, "values": {"electron_mass_mₑ": 1.5, "electron_masses_by_direction_mₑ": {"along b": 0.59, "at 19° from [101]": 3.1, "along [10−1]": "over 50"}, "electron_density_of_states_mass_mₑ": 4.1, "effective_density_of_conduction_states_at_300_K_per_cm3": 2.1e+20, "distance_to_the_next_conduction_band_of_its_spin_eV": 0.42, "hole_mass_mₑ": 3.3, "hole_masses_by_direction_mₑ": {"along b": 2.4, "at 3° from c": 3.3, "at 3° from the normal to the bc plane": 5.3}, "hole_density_of_states_mass_mₑ": 2.7, "effective_density_of_valence_states_at_300_K_per_cm3": 1.1e+20, "distance_to_the_next_valence_band_of_its_spin_eV": 0.13}, "ground_state": {"method": "r²SCAN+U", "program": "dft", "energy_above_hull_meV_per_atom": 43, "magnetic_order": "antiferromagnetic"}, "notes_on_the_results": {"notes": ["Electrons: 0.59 mₑ along b, 3.08 at 19° from [101] and 150 along [10−1], with a harmonic mean of 1.48. Their density-of-states mass, with all bands and valleys, is 4.07 mₑ. At the edge's own wavevector, the next band of its spin lies 0.56 eV higher. Among the states within 0.1 eV of the edge, that vertical distance falls to about 0.42 eV.", "The magnetic cell is twice as large as the crystal's primitive cell. That folds the bands, so the next band can be the same one, brought from another wavevector.", "The remaining notes are on the crystal's structure and ground state.", "The crystal's relaxation began in space group P-3m1 with 15 atoms in the primitive cell, and didn't keep that symmetry.", "The lowest calculated mixture of competing phases rests on the fitted energy of W, with which that metal's compounds are usually off by 0.1 eV for each of its atoms, and seldom by over 0.3. Alloys and other metal-rich compounds of W are left out in r²SCAN+U, and one of them might lower the mixture."], "on_the_method": {"known_error": "We have no test on magnets or on bands as narrow as its holes', whose masses depend strongly on the functional and the U, and whose real carriers often hop as small polarons."}}, "run_times": {"this_property": ["r²SCAN+U single point with band energies, 6 runs (30 atoms, 120 k-points, spin-polarised): from 45 s (bands at 1 k-point) to 4.9 min (bands at 320 k-points) on 16 vCPUs (AMD EPYC), summing to 18 min.", "BoltzTraP2, band interpolation and Boltzmann transport (30 atoms, 8 bands, 529 irreducible k-points): 6 s on 4 vCPUs (AMD EPYC).", "Together these used 4.9 vCPU-hours."]}}